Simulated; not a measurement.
{"formula": "La2Ru2Ga2C", "space_group": "C2/m", "property": "electric field gradients and quadrupole couplings", "method": {"name": "r²SCAN", "program": "dft", "known_error": "In our tests on 74 crystals, 83 quadrupole couplings of various elements lay typically 10% from the measured ones, and within 25% four times in five, though small ones can be far off."}, "notes": ["The gradients are for atoms at rest. Vzz is the tensor's principal value of largest size. A coupling is the size of eQVzz/h, for the isotope's tabulated quadrupole moment Q (Stone, IAEA, INDC(NDS)-0833, 2021)."], "caution": "Some of these results are doubtful; see the notes after them.", "structure": {"cell": {"a": 11.55, "b": 4.274, "c": 7.438, "beta": 130.33}, "sites": [["La", "4i", 0.4423, 0, 0.1764], ["Ru", "4i", 0.1929, 0, 0.2978], ["Ga", "4i", 0.1684, 0, 0.6108], ["C", "2a", 0, 0, 0]], "relaxed_in": "r²SCAN", "starting_structure": "a calculated one from the Alexandria database"}, "values": {"sites": {"La": {"Vzz_1e21_V_per_m2": -2.45, "asymmetry": 0.31, "isotope": "139La", "quadrupole_coupling_size_MHz": 12.2, "highest_NQR_line_MHz": 2.59}, "Ru": {"Vzz_1e21_V_per_m2": -0.88, "asymmetry": 0.25, "isotope": "101Ru", "quadrupole_coupling_size_MHz": 9.82, "highest_NQR_line_MHz": 2.91}, "Ga": {"Vzz_1e21_V_per_m2": 6.49, "asymmetry": 0.99, "isotope": "69Ga", "quadrupole_coupling_size_MHz": 26.8, "highest_NQR_line_MHz": 15.5}, "C": {"Vzz_1e21_V_per_m2": -3.13, "asymmetry": 0.29}}}, "ground_state": {"method": "r²SCAN", "program": "dft", "energy_above_hull_meV_per_atom": 0, "magnetic_order": "none"}, "notes_on_the_results": {"notes": ["By Löwdin's projections, Ga's p orbital along the axis of Vzz holds 0.72 electrons, and the two across it 0.81 each on average. These counts move charge from anions to cations, so they compare only between sites with like neighbours, and to about 0.03 electron. In our tests an imbalance of under 0.2 electron followed the gradient poorly.", "At La, Ru and C, a coarser mesh of k-points may change the gradient by up to a quarter, or by 0.04 × 10²¹ V/m² where it is small.", "Where the asymmetry is near 1, Vzz's sign and axis say little."]}, "run_times": {"this_property": ["r²SCAN single point with electric field gradients, 2 runs (7 atoms): 20 s (1,536 k-points) and 22 s (2,880 k-points) on 16 vCPUs (AMD EPYC).", "r²SCAN single point (7 atoms, 672 k-points): 12 s on 16 vCPUs (AMD EPYC).", "Together these used 14 vCPU-minutes."]}}